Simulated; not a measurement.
{"formula": "TlSe", "space_group": "I4/mcm", "property": "sound speeds, the Debye temperature, and rough estimates of the thermal conductivity", "method": {"name": "Christoffel's equation for sound, starting from the crystal as relaxed in vdW-DF3-opt2", "program": "VASP 6.6.1", "run_in": "vdW-DF3-opt2", "by_quantity": ["Debye temperature, longitudinal speed of sound, transverse speed of sound: vdW-DF3-opt2, from the elastic constants"], "in_general": "The elastic constants, from strained cells in the ground state's own method, give the speeds and the Debye temperature. Cahill's model gives the conductivity of a glass, and Slack's formula a rough one for the crystal, with no scattering calculated and the anharmonicity guessed from Poisson's ratio. In our test on 51 measured crystals, with r²SCAN's elastic constants, Slack's was typically off by a factor of 2.6, either way. The ground state's own program gives the stresses. Our own scripts fit the elastic constants to them, and apply the published formulas."}, "values": {"longitudinal_sound_speed_of_a_polycrystal_in_km/s": 2.33, "shear_sound_speed_of_a_polycrystal_in_km/s": 1.28, "Debye_mean_of_the_sound_speeds_in_km/s": 1.41, "highest_sound_speed_in_any_direction_in_km/s": 2.81, "lowest_sound_speed_in_any_direction_in_km/s": 1.19, "acoustic_impedance_of_a_polycrystal_in_MRayl": 19.3, "Debye_temperature_from_the_elastic_constants_in_K": 138, "least_lattice_thermal_conductivity_at_300_K_by_Cahill's_model_in_W/(m_K)": 0.29, "lattice_thermal_conductivity_at_300_K_by_Slack's_formula_in_W/(m_K)": 1.0}, "structure": {"cell": {"a": 8.024, "c": 7.058}, "sites": [["Tl", "4a", 0, 0, 0.25], ["Tl", "4b", 0, 0.5, 0.25], ["Se", "8h", 0.1835, 0.6835, 0]], "relaxed_in": "vdW-DF3-opt2", "starting_structure": "a measured one from the Crystallography Open Database"}, "notes_on_the_results": {"notes": ["Sound, from the elastic constants by VASP's vdW-DF3-opt2: in a polycrystal 2.33 km/s lengthwise and 1.28 in shear, from a bulk modulus of 26.9 GPa, a shear modulus of 13.5 GPa and a density of 8.28 g/cm³. Its acoustic impedance is 19.3 MRayl.", "The three waves' speeds in km/s are 2.23, 1.24 and 1.19 along a; 2.81, 1.19 and 1.19 along c. Over all directions they range from 1.19 to 2.81.", "Debye temperature: 138 K, from a mean speed of 1.41 km/s, which is over the single crystal's directions and weights the slowest waves most.", "Cahill's model gives 0.29 W/(m K) at 300 K for the conductivity that its lattice would have as a glass, which is roughly the least that it could have.", "Slack's formula gives 1 W/(m K) at 300 K, for 8 atoms in the primitive cell and a Grüneisen parameter of 1.68, which is only guessed from Poisson's ratio, 0.29. No scattering of phonons was calculated."]}, "run_times": {"this_calculation": ["The learned potential PET-OMat, finite-difference Hessian to precondition DFT's relaxation, 4 runs (8 atoms): 9 to 10 s each on 4 vCPUs (AMD EPYC), summing to 37 s.", "VASP, vdW-DF3-opt2 relaxation in a fixed cell for the elastic constants, 4 runs (8 atoms, 10×10×10 k-mesh): from 8.3 min to 14 min (both of those: 3 steps) on 16 vCPUs, summing to 43 min.", "Together these used 12 vCPU-hours."]}}